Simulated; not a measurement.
{"formula": "SiC", "space_group": "P6_3mc", "property": "a dopant's or impurity's charge states, levels and formation energy", "of": {"defect": "Hf on Si's site", "site": ["Si", "2a", 0, 0, 0]}, "series": ["Guests on Si's site in SiC (P6_3mc)", "Hf on Si's site in different crystals"], "results": {"r²SCAN": {"method": {"name": "r²SCAN supercell at one k-point, searched from several starting structures in PBEsol, corrected for its size, and set against HSE06's band edges, with the energies of the states that are stable or nearly so from a larger supercell of 184 atoms", "program": "VASP 6.6.1 for the supercells and the alignment of the band edges, and our DFT code for the host's permittivities, gap in HSE06 and competing phases, with our own scripts for the search, the relaxations and the size correction", "known_error": "As it's run here, against 33 measured levels of 4d and 5d metals on a site (21 in Si or Ge), this method was 0.18 eV off on average, or 14% of the gap (35% at worst), and mostly too high, where guessing mid-gap is 26% off. Any that it didn't find in the gap (5) count as at its edge. That passed our mark. The tests of the method as it's run here weren't blind: the calculation, and our rules for which values count, were refined after results on those cases had been seen, though nothing was fitted to them. Formation energies were checked only for 8 interstitial 3d metals in Si, and were 0.43 eV (16%) from measured ones on average, and mostly too low.", "formation_energies": "They are VASP's, all raised by 0.08 eV, which is our DFT code's difference from it on single points at a charge of 0, each with its own elements. That is because VASP's PAW files here are lighter."}, "values": {"host_band_gap_in_HSE06_eV": 3.14, "stable_charges": [0], "transition_levels": [], "formation_energy_with_fermi_level_at_valence_band_top_eV": {"0": 3.12, "-1": 6.64}, "formation_energy_with_fermi_level_in_mid_gap_eV": 3.12, "growth_for_these_energies": {"favours_the_defect": "most", "chemical_potentials_from_elements_at_0_K_eV": {"Hf": -1.65, "Si": -0.07}, "in_equilibrium_with": ["solid HfC from the Materials Project"]}}, "bader_charges": {"method": "Bader's partition of r²SCAN's density in our DFT code, on VASP's structures and spins, in units of e. They are usually much smaller than formal charges.", "by_the_cell's_charge": {"0": {"guest": 2.1, "atom_that_it_replaces": 2.9, "nearest_neighbours": [{"element": "C", "count": 4, "mean_charge": -2.72, "in_the_perfect_crystal": -2.89}]}}}, "second_code": {"method": "Our DFT code repeated the stable states in r²SCAN as single points on VASP's structures and spins, with its own PAW files and its own energies of the elements. It then searched each for a lower electronic state, with the spin free and the atoms held. The structures, the band edges, any change in a larger supercell and any hydrogen-like estimate are taken from the first calculation, so those aren't checked.", "formation_energy_from_the_elements_in_mid_gap": {"VASP_eV": 1.46, "dft_eV": 1.54, "difference_as_percent": 5.5}, "search_by_charge": {"0": "It found no state more than 0.05 eV lower."}}}, "HSE06": {"method": {"name": "HSE06 supercell at one k-point, with the atoms relaxed from where r²SCAN left them after a search in PBEsol, and corrected for its size, with r²SCAN's changes of energy in a larger supercell of 184 atoms", "program": "Our DFT code, after the semilocal runs in VASP 6.6.1, with our own scripts for the search, the relaxations and the size correction", "known_error": "As it's run here, against 33 measured levels of 4d and 5d metals on a site (21 in Si or Ge), this method was 0.12 eV off on average, or 10% of the gap (32% at worst), and mostly too high, where guessing mid-gap is 26% off. Any that it didn't find in the gap (6) count as at its edge. That passed our mark. The tests of the method as it's run here weren't blind: the calculation, and our rules for which values count, were refined after results on those cases had been seen, though nothing was fitted to them."}, "values": {"host_band_gap_eV": 3.14, "stable_charges": [0], "transition_levels": []}}, "DD-RSH-CAM": {"method": {"name": "DD-RSH-CAM supercell at one k-point, with the atoms relaxed from where r²SCAN left them after a search in PBEsol, and corrected for its size, with r²SCAN's changes of energy in a larger supercell of 184 atoms", "program": "Our DFT code, after the semilocal runs in VASP 6.6.1, with our own scripts for the search, the relaxations and the size correction", "known_error": "As it's run here, against 31 measured levels of 4d and 5d metals on a site (21 in Si or Ge), this method was 0.17 eV off on average, or 13% of the gap (32% at worst), and mostly too high, where guessing mid-gap is 25% off. Any that it didn't find in the gap (6) count as at its edge. That passed our mark. It gave no value for 2 more. The tests of the method as it's run here weren't blind: the calculation, and our rules for which values count, were refined after results on those cases had been seen, though nothing was fitted to them."}, "values": {"host_band_gap_eV": 3.34, "stable_charges": [0], "transition_levels": []}}}, "agreement": "The functionals r²SCAN, HSE06 and DD-RSH-CAM agree that this defect stays neutral, with no donor or acceptor level. These results aren't independent: the hybrids start from r²SCAN's structures and spins, or from each other's, and try no other charge, and r²SCAN takes HSE06's band edges.", "formation_energy_from_the_elements_in_mid_gap": {"about": "The guest comes from its element at 0 K, and any atom that it replaces returns to its own, so no compound limits their chemical potentials. The Fermi level is in the middle of HSE06's gap, and each method has its own lowest charge there. The elements have r²SCAN's structures and magnetic orders in each method, but for weak moments and moves worth under 0.05 eV, and any change that r²SCAN found in a larger supercell is added in each. Unless it's noted otherwise, the r²SCAN and rev-vdW-DF2 values are VASP's, shifted by our DFT code's difference from it on single points in r²SCAN. The HSE06 value comes from the same code and supercells as its levels, with no dispersion forces. The rev-vdW-DF2 value comes from single points in VASP on r²SCAN's structures and spins, at each charge within 0.5 eV of the lowest in r²SCAN. HSE06's and rev-vdW-DF2's formation energies haven't been checked against measurements. HSE06's value rests on elemental Hf, and a hybrid is poorly suited to a metal with partly filled d bands.", "r²SCAN": {"program": "VASP, shifted towards our DFT code", "charge": 0, "energy_eV": 1.54}, "HSE06": {"program": "our DFT code", "charge": 0, "energy_eV": 1.72, "by_charge_with_fermi_level_at_valence_band_top_eV": {"0": 1.72}}, "rev-vdW-DF2": {"program": "VASP, shifted towards our DFT code", "charge": 0, "energy_eV": 1.83}, "agreement": {"on_the_sign": "they agree", "spread_eV": 0.29, "spread_as_percent_of_the_mean_size": 17}}, "explaining_quantities": {"about": "These are for the first supercell, and the charges that came out stable, except those whose energy is only an estimate. Each functional relaxes from the last one's structure, and stops once it's predicted to gain under 8 meV more (16 in r²SCAN, after its first step), so distances may be a few hundredths of an Å off its own minimum, or still the last one's. One k-point can split bonds that should be equal, by as much as 6% for a soft centre in a narrow gap, and so a splitting of that size doesn't show a real distortion. A guest's move off its site may be false too. Orbitals are Kohn–Sham ones at the supercell's one k-point, which misses the band edges, and count from that functional's own valence-band top with no correction for the cell's charge, so they aren't transition levels. The nearest atoms needn't all be bonded.", "host_band_edges_on_r²SCAN's_structure_with_the_mean_potentials_aligned": {"r²SCAN": {"valence_band_top_eV": 0.0, "conduction_band_bottom_eV": 2.61}, "HSE06": {"valence_band_top_eV": -0.48, "conduction_band_bottom_eV": 2.66}}, "host_static_permittivity_in_r²SCAN_principal_values": [9.8, 9.8, 10.4], "r²SCAN": {"moments_and_shares": "within VASP's atomic spheres", "nearest_atoms_of_the_replaced_atom_Å": {"C": [1.88, 1.88, 1.88, 1.89]}, "by_charge": {"0": {"no_atom_moved_in_this_functional": true, "nearest_atoms_Å": {"C": [2.09, 2.09, 2.09, 2.11]}, "guest_off_its_site_Å": 0.07, "largest_move_of_a_host_atom_Å": 0.23, "the_cell's_moment_μB": 0, "highest_filled_orbital": {"eV": -0.18, "percent_on_the_guest": 4}, "lowest_empty_orbital": {"eV": 2.94, "percent_on_the_guest": 23}}}}, "HSE06": {"moments_and_shares": "Hirshfeld's and Voronoi's, in our DFT code", "nearest_atoms_of_the_replaced_atom_Å": {"C": [1.88, 1.88, 1.88, 1.89]}, "by_charge": {"0": {"nearest_atoms_Å": {"C": [2.09, 2.09, 2.1, 2.12]}, "guest_off_its_site_Å": 0.06, "largest_move_of_a_host_atom_Å": 0.23, "the_cell's_moment_μB": 0, "highest_filled_orbital": {"eV": -0.2, "percent_on_the_guest": 1}, "lowest_empty_orbital": {"eV": 3.49, "percent_on_the_guest": 6}}}}, "DD-RSH-CAM": {"moments_and_shares": "Hirshfeld's and Voronoi's, in our DFT code", "nearest_atoms_of_the_replaced_atom_Å": {"C": [1.88, 1.88, 1.88, 1.89]}, "by_charge": {"0": {"nearest_atoms_Å": {"C": [2.1, 2.1, 2.1, 2.13]}, "guest_off_its_site_Å": 0.06, "largest_move_of_a_host_atom_Å": 0.24, "the_cell's_moment_μB": 0, "highest_filled_orbital": {"eV": -0.2, "percent_on_the_guest": 2}, "lowest_empty_orbital": {"eV": 3.71, "percent_on_the_guest": 4}}}}}, "structure": {"host": {"relaxed_in": "r²SCAN", "relaxed_by": "our DFT code", "cell": {"a": 3.078, "c": 10.077}, "sites": [["Si", "2a", 0, 0, 0], ["Si", "2b", "1/3", "2/3", 0.2501], ["C", "2a", 0, 0, 0.1874], ["C", "2b", "1/3", "2/3", 0.4381]], "starting_structure": "a calculated one from the Alexandria database"}, "defect_in_r²SCAN": {"supercell_vectors_Å": [[0.0, 0.0, 10.077], [9.233, 5.331, 0.0], [0.0, 10.662, 0.0]], "the_16_nearest_atoms_from_the_guest_by_charge_Å": {"0": [["C", -1.72, 1.0, -0.63], ["C", 0.01, -1.99, -0.63], ["C", 1.73, 0.99, -0.63], ["C", 0.0, 0.0, 2.11], ["C", 0.0, 0.0, -3.04], ["Si", -1.58, 0.92, -2.48], ["Si", 0.01, -1.83, -2.48], ["Si", 1.59, 0.91, -2.48], ["Si", -3.12, 0.01, 0.06], ["Si", -1.55, -2.71, 0.06], ["Si", -1.56, 2.71, 0.06], ["Si", 1.57, 2.7, 0.06], ["Si", 1.56, -2.71, 0.06], ["Si", 3.13, 0.01, 0.06], ["Si", -1.55, -0.89, 2.62], ["Si", 0.0, 1.79, 2.62]]}}}, "notes": {"on all the methods": ["Charges from +2 to −2 were calculated, in a supercell of 96 atoms whose images lie 10.1 Å apart. There, at one mean-value k-point, away from Γ, VASP relaxed 50 defect structures with PBEsol, and then, with r²SCAN, the best at each charge that the defect held. A relaxation stops, often at its first step in the second functional, once it is predicted to gain under 4 meV more in the first or 8 meV in the second (16 after its first step), and that gain is counted. One that runs out of steps may have up to 50 meV left. The size correction (after Kumagai and Oba) uses a static permittivity of 9.8 to 10.4 by axis. Of the structures in PBEsol, 8 began from random distortions on the reported site, at charges of 0 and −1. Where PBEsol left other forms near the best there, the lowest few were relaxed in r²SCAN too. That stage found no clearly lower state that is counted. Each of two sites of Si had its own search through the charges. The numbers here are for the site Si1, on which the defect costs least in r²SCAN, to within 0.1 eV, in mid-gap.", "The levels on the other site are only for information, and are from r²SCAN's energies in the first supercell, counted from HSE06's valence-band top. On Si2 it costs 0.24 eV more in mid-gap, and has no level in the gap.", "An electron that might trap itself beside it wasn't sought.", "Only the nearest neighbours are listed, so longer bonds may be left out.", "An element's sites are numbered in the order in which the structure lists them.", "Every value leaves out spin–orbit coupling, which in r²SCAN hardly changes the host's gap. It is strong in the 5d shell of Hf, so any level or spin that involves that shell is less sure.", "The host was relaxed with its symmetry kept. On a coarser k-mesh that both codes took, VASP's gap with the supercell's PAW files differs from our DFT code's in HSE06 by +0.004 eV (+0.1%), and in DD-RSH-CAM by +0.027 eV (+0.8%).", "DD-RSH-CAM's share of exact exchange comes from the electronic permittivity in r²SCAN, and wasn't made self-consistent. Fitted to the screening in the random-phase approximation on r²SCAN's bands, its inverse range is 1.45 Å⁻¹.", "The search can still miss a lower structure. In 91 settled defects of a random sample, twelve further random starting structures at each charge that they held lowered the least energy at some Fermi level by over 0.1 eV in 11, in r²SCAN's first supercell. The median of those falls was 0.4 eV (17% of the gap), and the largest 1.9 eV. Counting unstable charges too, 27 of 424 states fell by over 0.1 eV. This record's values include no such further random structures.", "To scale any error here, 0.1 eV is 3.2% of this crystal's gap in HSE06. The tests and other runs of ours that the methods' notes cite mostly used earlier builds of the programs."], "on r²SCAN": ["Aligned by the mean electrostatic potential, HSE06's valence-band top lies 0.48 eV below r²SCAN's, and its conduction-band bottom 0.05 eV above r²SCAN's, whose gap is 2.61 eV with the supercell's settings. Unless it is said below, a deep level stays put while those edges move, so its depth changes by that edge's shift.", "With r²SCAN, VASP also relaxed the states that are stable or nearly so in a larger supercell, of 184 atoms whose images lie 13.0 Å apart, and corrected them likewise. That changed their energies by −0.06 eV at 0. The results include those changes, while the structures are the first cell's. Any other charge takes the change of the nearest one that was repeated. Counting from the valence-band top, the first cell alone gave no level in the gap.", "The defect is neutral at every Fermi level, with no level in the gap. No negative state was found to be stable in the gap (though the crossing (0/−1) lies only 0.39 eV inside the conduction band).", "At a charge of 0, it has 4 C at 2.09 Å, where Si had 4 C at 1.88 Å.", "At a charge of +2 at least one starting structure didn't settle, or moved atoms too far out for this cell, and is left out. Where Hf has a partly filled d or f shell, its levels are less sure, since r²SCAN misplaces such a shell.", "With the Fermi level at the valence-band top, the formation energy is 10.58 eV at a charge of −2. By these runs that charge is never stable, and in a larger cell the defect may not keep it.", "At a charge of −1, where it isn't stable, the last carriers may be the band's own, which only so small a cell holds near the defect. HSE06 often makes so wide a gap too narrow, by a few tenths of an eV or, in the widest, by over 2 eV, so levels may lie further from one edge or both than is given, and one just inside the true gap may be missed. The edges' error also passes into the formation energies of charged states, and of those with a shallow or localised carrier.", "The chemical potentials rest on energies at 0 K in r²SCAN, by our DFT code, of the elements, the host and any competing phases, each relaxed within its symmetry and searched for lower magnetic states in small cells. Those phases were picked from lists of known and predicted crystals by earlier calculations and learned potentials' estimates, so one may have been missed. Unmeasured cells that seem to be only the host with a little of the guest weren't counted.", "The formation energy depends only on the difference between the two chemical potentials, and other pairs may give the same."], "on HSE06": ["Our DFT code then relaxed the perfect cell and three of the defect's structures in HSE06, on the same lattice. The perfect cell's atoms hardly moved. The valence-band top and the gap of 3.14 eV are HSE06's by our DFT code for the crystal's own cell, whose atoms were relaxed likewise, but on a k-mesh and with its symmetry kept. That hardly changed the gap.", "At each structure's end our DFT code searched for a lower electronic state, with the net spin free. The atoms were held in that search, so it can miss a state that is lower only once they have moved. For the states that count it found none more than 0.03 eV lower.", "With r²SCAN, VASP also relaxed the states that are stable or nearly so in a larger supercell, of 184 atoms whose images lie 13.0 Å apart, and corrected them likewise. That changed their energies by −0.06 eV at 0. HSE06 wasn't run in that cell, and its energies at those charges are given the same changes. Any other charge takes the change of the nearest one that was repeated.", "The defect is neutral at every Fermi level, with no level found in the gap. No positive state was found to be stable in the gap. No negative state was found to be stable in the gap (though the crossing (0/−1) lies only 0.28 eV inside the conduction band).", "Counting from the valence-band top, the study from r²SCAN's energies, in the same gap, has no level in the gap.", "At a charge of 0, it has 4 C at 2.09 to 2.12 Å, where Si had 4 C at 1.88 Å.", "The defect's own relaxation in HSE06 gained 0.00 eV at 0, 0.03 eV at −1 and 0.05 eV at −2.", "At a charge of +2 at least one starting structure didn't settle, or moved atoms too far out for this cell, and is left out. Where Hf has a partly filled d or f shell, its levels are less sure, since its starting structures and spins come from semilocal functionals, and a hybrid too can misplace such a shell.", "HSE06 often makes so wide a gap too narrow, by a few tenths of an eV or, in the widest, by over 2 eV, so levels may lie further from one edge or both than is given, and one just inside the true gap may be missed."], "on DD-RSH-CAM": ["Our DFT code then relaxed the perfect cell and three of the defect's structures in DD-RSH-CAM, on the same lattice. The perfect cell's atoms hardly moved. The valence-band top and the gap of 3.34 eV are DD-RSH-CAM's by our DFT code for the crystal's own cell, whose atoms were relaxed likewise, but on a k-mesh and with its symmetry kept. That hardly changed the gap. DD-RSH-CAM's share of exact exchange falls from 100% at short range to 15% at long range, which is the inverse of the crystal's electronic permittivity, and is half way between at 0.3 Å.", "At each structure's end our DFT code searched for a lower electronic state, with the net spin free. The atoms were held in that search, so it can miss a state that is lower only once they have moved. At a charge of −2 it found a state 0.05 eV lower, with a net moment of 2.0 μB, which isn't counted, since a carrier is in a band or a wide orbital there, which gains too much by exchange with itself in so small a cell.", "With r²SCAN, VASP also relaxed the states that are stable or nearly so in a larger supercell, of 184 atoms whose images lie 13.0 Å apart, and corrected them likewise. That changed their energies by −0.06 eV at 0. DD-RSH-CAM wasn't run in that cell, and its energies at those charges are given the same changes. Any other charge takes the change of the nearest one that was repeated.", "The defect is neutral at every Fermi level, with no level found in the gap. No positive state was found to be stable in the gap. No negative state was found to be stable in the gap (though the crossing (0/−1) lies only 0.17 eV inside the conduction band).", "Counting from the valence-band top, the study from r²SCAN's energies, in HSE06's gap of 3.1 eV, has no level in the gap.", "At a charge of 0, it has 4 C at 2.10 to 2.13 Å, where Si had 4 C at 1.88 Å.", "The defect's own relaxation in DD-RSH-CAM gained 0.01 eV at 0, 0.04 eV at −1 and 0.02 eV at −2.", "At a charge of +2 at least one starting structure didn't settle, or moved atoms too far out for this cell, and is left out. Where Hf has a partly filled d or f shell, its levels are less sure, since its starting structures and spins come from semilocal functionals, and a hybrid too can misplace such a shell."]}, "run_times": ["HSE06 single point, with a search for lower states, in our DFT code (96 atoms): 147 s on 8 vCPUs (AMD EPYC).", "HSE06 relaxation, with a search for lower states, in our DFT code (96 atoms): 65 s on 8 vCPUs (AMD EPYC).", "HSE06 band edges of the host in our DFT code, 2 runs (8 atoms): 6 to 9 s each on 16 vCPUs (AMD EPYC).", "HSE06 relaxation of the host's own cell in our DFT code (8 atoms): 11 s on 8 vCPUs (AMD EPYC).", "HSE06 relaxation, with a search for lower states, in our DFT code, 3 runs (96 atoms): 13 to 26 s each on one H200.", "DD-RSH-CAM single point, with a search for lower states, in our DFT code (96 atoms): 237 s on 8 vCPUs (AMD EPYC).", "DD-RSH-CAM relaxation, with a search for lower states, in our DFT code (96 atoms): 75 s on 8 vCPUs (AMD EPYC).", "DD-RSH-CAM band edges of the host in our DFT code, 2 runs (8 atoms): 7 to 9 s each on 16 vCPUs (AMD EPYC).", "DD-RSH-CAM relaxation of the host's own cell in our DFT code (8 atoms): 19 s on 8 vCPUs (AMD EPYC).", "DD-RSH-CAM relaxation, with a search for lower states, in our DFT code, 3 runs (96 atoms): 26 to 42 s each on one H200.", "HSE06 single point of a reference in our DFT code, 2 runs (2 atoms): 7 to 30 s each on 8 vCPUs (AMD EPYC).", "r²SCAN single point, with a search for lower states, in our DFT code, 2 runs (96 atoms): 33 to 39 s each on 8 vCPUs (AMD EPYC).", "r²SCAN single point of a reference in our DFT code, 2 runs (2 atoms): 2 to 5 s each on 8 vCPUs (AMD EPYC)."]}